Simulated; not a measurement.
{"formula": "UNi2As2", "space_group": "P4/nmm", "property": "magnetic ground state among collinear orders", "method": {"name": "r²SCAN", "program": "dft", "known_error": "On compounds of Ce, Yb and the actinides in our tests, it told rightly whether a magnet has a net moment or is an antiferromagnet in 29 of 41, and gave moments to 30 of 43 that have no magnetic order."}, "notes": ["The moments are spins alone, and a site's is that within a sphere whose radius is about 0.4 of its atom's shortest bond.", "A label such as Ni2 counts that element's sites, in the structure's order.", "The values with spin–orbit coupling rest on a further run, with no atom moved and the spins started along c. All the others leave it out.", "A real form can lie above another if it is made at high pressure or temperature. DFT can also misrank two forms, as r²SCAN puts rutile above anatase, and hcp Co above bcc.", "A partly filled 5f shell has several states in r²SCAN, and a calculation can end in one that is up to 0.1 eV per atom above the lowest, with another gap and another ranking of the magnetic orders. In our tests, r²SCAN's volumes for metals with moments on uranium ran from 4% too small to 7% too large.", "The moments on uranium are the spins alone, without the orbital moment, which opposes the spin and is usually as large or larger. The real moments on uranium, and their order, may be quite different, and in many such metals they vanish.", "DFT can miss strong correlation in the 5f bands of uranium, so the real states at the Fermi level may be quite different.", "r²SCAN can give a metal moments that are too large, or that the real one lacks, and can choose the wrong order."], "caution": "Some of these results are doubtful; see the notes after them.", "structure": {"origin_choice": 2, "cell": {"a": 4.195, "c": 9.189}, "sites": [["U", "2c", 0.25, 0.25, 0.2471], ["Ni", "2a", 0.75, 0.25, 0], ["Ni", "2c", 0.25, 0.25, 0.6167], ["As", "2b", 0.75, 0.25, 0.5], ["As", "2c", 0.25, 0.25, 0.8701]], "relaxed_in": "r²SCAN", "starting_structure": "a calculated one from the Materials Project"}, "values": {"magnetic_order": "antiferromagnetic", "kind_of_order_is_decided_in_this_method": false, "net_moment_μB_per_formula_unit": 0.0, "site_moments_μB": {"U": [2.43, -2.43], "Ni2": [0.05, -0.05]}, "with_spin_orbit": {"sizes_of_spin_moments_μB": {"U": 2.23}}, "without_it_on_the_same_k_points": {"sizes_of_spin_moments_μB": {"U": 2.44}}, "list_of_orders_from_another_structure_or_filling": [{"order": "the ground state's order (spins opposed in all of the U–U pairs at 4.18 Å, half at 5.42 Å and half at 5.51 Å)", "energy_meV_per_magnetic_atom": -109}, {"order": "spins opposed in half of the U–U pairs at 4.18 Å, half at 5.42 Å and half at 5.51 Å", "energy_meV_per_magnetic_atom": -89}, {"order": "spins opposed in none of the U–U pairs at 4.18 Å, all at 5.42 Å and none at 5.51 Å", "energy_meV_per_magnetic_atom": -8.3}, {"order": "spins opposed in none of the U–U pairs at 4.18 Å, all at 5.42 Å and all at 5.51 Å", "energy_meV_per_magnetic_atom": -7.2}, {"order": "parallel spins", "energy_meV_per_magnetic_atom": 0}]}, "ground_state": {"method": "r²SCAN", "program": "dft", "energy_above_hull_meV_per_atom": 24}, "notes_on_the_results": {"notes": ["By their coarse meshes of k-points, the list's energies can be several meV off.", "The crystal lies 24 meV per atom above another structure of this formula, one built by analogy with a form of ThNi₂P₂, in space group Pnma.", "The magnetic order is undecided, since the lowest states are too close to rank with confidence. One of them has a net moment of 2.7 μB per formula unit, and the values are for another. Spins are opposed in all of the U–U pairs at 4.19 Å and in half at 5.42 Å. The spins form alternating (110) layers, 3.0 Å apart.", "This is the lowest state found from seven collinear starts. The list's distances and energies, per U, are from rougher runs with fewer k-points, on the structure to which parallel spins first relaxed. With the two compared states relaxed and with the full k-points, this state lies 0.2 meV per U below parallel spins. The list leaves out further states, from +0.2 up.", "Parallel spins gain 113 meV per U by a distortion that changes the crystal's symmetry, to which an opposed order led, and the comparison allows for that. Much of that gain may come from another filling of the f orbitals, and not from the atoms' moves.", "In its magnetic order, a distortion strains the crystal by up to 0.6%, which is averaged out in the structure that is given.", "The list is from before parallel spins gained 113 meV per U, so its differences hold much of that gain, and aren't couplings of the spins.", "Spin–orbit coupling takes the ground state's density of states at the Fermi level from 0.52 to 0.64 per eV per atom."]}}